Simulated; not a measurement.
{"formula": "Sr2HfZrO6", "space_group": "Fm-3m", "property": "shifts of the vibrations at Γ with pressure", "method": {"name": "harmonic modes at Γ, from force constants by perturbation theory in r²SCAN, in cells with 2% less and more volume, with the shape and atoms relaxed", "program": "The DFT code, with our own scripts for the modes and their slopes", "known_error": "In our tests on 14 insulators without moments, half of 62 measured slopes, all under 10 cm⁻¹ per GPa, were met within 0.4, and nine in ten within 1.1."}, "notes": ["A Grüneisen parameter is −d ln ν/d ln V, and a slope is that times the frequency over the bulk modulus, both at zero pressure and 0 K.", "A line whose frequency is imaginary or zero is given no shift.", "In our tests, two codes' Grüneisen parameters differed by up to 0.15 for lines above 170 cm⁻¹, and mostly by up to 0.4 for those from 90 to 150, and none under 90 was compared. For a line near 90 cm⁻¹ that pressure softens fast, they were −5.9 and −4.4.", "Polar modes are taken at their transverse frequencies.", "A negative frequency is an imaginary one.", "The values leave out spin–orbit coupling.", "The remaining notes are on the crystal's structure and ground state.", "The gap in r²SCAN is typically 20 to 30% too narrow, by our tests."], "caution": "Some of these results are doubtful; see the notes after them.", "values": {"highest_mode_slope_cm-1_per_GPa": null, "highest_mode_gruneisen_parameter": null, "least_gruneisen_parameter_of_modes_from_50_cm-1": null, "modes": [{"frequency_cm-1": -174, "symmetry": "T1g", "allowed_in": "neither Raman nor infrared", "gruneisen_parameter": null, "slope_cm-1_per_GPa": null, "kinetic_energy_and_motion": "O 100%"}, {"frequency_cm-1": -45, "symmetry": "T1u", "allowed_in": "infrared", "gruneisen_parameter": null, "slope_cm-1_per_GPa": null, "kinetic_energy_and_motion": "Sr 52%, O 43%"}, {"frequency_cm-1": 74, "symmetry": "T2g", "allowed_in": "Raman", "gruneisen_parameter": null, "slope_cm-1_per_GPa": null, "kinetic_energy_and_motion": "Sr 97%"}, {"frequency_cm-1": 137, "symmetry": "T2u", "allowed_in": "neither Raman nor infrared", "gruneisen_parameter": null, "slope_cm-1_per_GPa": null, "kinetic_energy_and_motion": "O 100%"}, {"frequency_cm-1": 191, "symmetry": "T1u", "allowed_in": "infrared", "gruneisen_parameter": null, "slope_cm-1_per_GPa": null, "kinetic_energy_and_motion": "O 40%, Hf 40%"}, {"frequency_cm-1": 286, "symmetry": "T1u", "allowed_in": "infrared", "gruneisen_parameter": null, "slope_cm-1_per_GPa": null, "kinetic_energy_and_motion": "Zr 74%, Hf 24%"}, {"frequency_cm-1": 376, "symmetry": "T2g", "allowed_in": "Raman", "gruneisen_parameter": null, "slope_cm-1_per_GPa": null, "kinetic_energy_and_motion": "O 97%"}, {"frequency_cm-1": 578, "symmetry": "T1u", "allowed_in": "infrared", "gruneisen_parameter": null, "slope_cm-1_per_GPa": null, "kinetic_energy_and_motion": "O 98%; stretches Zr–O and Hf–O"}, {"frequency_cm-1": 623, "symmetry": "Eg", "allowed_in": "Raman", "gruneisen_parameter": null, "slope_cm-1_per_GPa": null, "kinetic_energy_and_motion": "O 100%; stretches Hf–O and Zr–O"}, {"frequency_cm-1": 867, "symmetry": "A1g", "allowed_in": "Raman", "gruneisen_parameter": null, "slope_cm-1_per_GPa": null, "kinetic_energy_and_motion": "O 100%; stretches Hf–O and Zr–O"}], "bulk_modulus_GPa": 170}, "structure": {"cell": {"a": 8.265}, "sites": [["Sr", "8c", 0.25, 0.25, 0.25], ["Hf", "4a", 0, 0, 0], ["Zr", "4b", 0.5, 0.5, 0.5], ["O", "24e", 0.2491, 0, 0]], "relaxed_in": "r²SCAN", "starting_structure": "a calculated one from the Materials Project"}, "ground_state": {"method": "r²SCAN", "program": "dft", "energy_above_hull_meV_per_atom": 45, "magnetic_order": "none"}, "notes_on_the_results": {"notes": ["An imaginary frequency means that in r²SCAN the crystal would distort along that vibration. Moving the atoms along the vibration at 174i cm⁻¹ would lower the space group to I4/m, R-3 or C2/m, or further, depending on how its components are combined.", "No shift counts as a value, since the structure is unstable as calculated.", "Its harmonic spectrum, by frozen waves, has a mode of 174i cm⁻¹ at Γ, so the crystal may distort at 0 K, and all of this is for the undistorted structure.", "The remaining notes are on the crystal's structure and ground state.", "Another structure of this formula, one from our own calculations in space group P2_1/c, lies 45 meV per atom below the crystal."]}, "run_times": {"this_property": ["r²SCAN relaxation in a fixed cell, 3 runs (10 atoms, 7×7×7 k-mesh): from 7 s (1 step) to 9 s (3 steps) on 4 vCPUs (AMD EPYC), summing to 24 s.", "r²SCAN DFPT Γ-point phonons with their ground state, 3 runs (10 atoms, 4×4×4 k-mesh): 29 to 45 s each on 4 vCPUs (Intel Xeon), summing to 2.0 min.", "Together these used 9.5 vCPU-minutes."]}}